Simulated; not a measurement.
{"formula": "La4SnSb", "space_group": "C2/c", "property": "electric field gradients and quadrupole couplings", "method": {"name": "r²SCAN", "program": "dft", "known_error": "In our tests on 74 crystals, none a known magnet or with a U, 83 quadrupole couplings lay typically 10% from the measured ones, but small ones can be far off, and in four salts with nearly degenerate d orbitals Fe's Mössbauer splittings were mostly 1.6 to 3 times too large."}, "notes": ["The gradients are for atoms at rest. Vzz is the tensor's principal value of largest size. A coupling is the size of eQVzz/h, for the isotope's tabulated quadrupole moment Q (Stone, IAEA, INDC(NDS)-0833, 2021). A site's number counts its element's sites in the structure's order.", "Spin–orbit coupling is left out, which can move the gradients at and beside Sn and Sb. In our tests it moved some heavy elements' by next to nothing, and Bi's in Bi₂Se₃ by over half.", "The gradients are those of the magnetic state, whose order, uneven filling of the orbitals or slight distortion can give a site a gradient or an asymmetry that the structure's symmetry forbids. Where it makes a site's atoms differ, the largest is given. An NQR line leaves out the hyperfine field of that order, which would split it."], "caution": "Some of these results are doubtful; see the notes after them.", "structure": {"cell": {"a": 9.269, "b": 14.704, "c": 6.54, "beta": 115.55}, "sites": [["La", "8f", 0.1119, 0.1895, 0.0747], ["La", "8f", 0.183, 0.4198, 0.3118], ["Sn", "4e", 0, 0.9987, 0.25], ["Sb", "4e", 0, 0.6209, 0.25]], "relaxed_in": "r²SCAN", "starting_structure": "a calculated one from the Alexandria database"}, "values": {"sites": {"La1": {"Vzz_1e21_V_per_m2": -5.45, "asymmetry": 0.18, "isotope": "139La", "quadrupole_coupling_size_MHz": 27.1, "highest_NQR_line_MHz": 5.8}, "La2": {"Vzz_1e21_V_per_m2": 11.7, "asymmetry": 0.2, "isotope": "139La", "quadrupole_coupling_size_MHz": 58.0, "highest_NQR_line_MHz": 12.4}, "Sn": {"Vzz_1e21_V_per_m2": 20.3, "asymmetry": 0.14}, "Sb": {"Vzz_1e21_V_per_m2": 8.99, "asymmetry": 0.13, "Vzz_axis": "at 73° to its shortest bond (to La)", "isotope": "121Sb", "quadrupole_coupling_size_MHz": 118, "highest_NQR_line_MHz": 35.3}}}, "ground_state": {"method": "r²SCAN", "program": "dft", "energy_above_hull_meV_per_atom": 108, "magnetic_order": "antiferromagnetic"}, "notes_on_the_results": {"notes": ["By Löwdin's projections, Sb's p orbital along the axis of Vzz holds 1.23 electrons, and the two across it 1.25 each on average. These counts move charge from anions to cations, so they compare only between sites with like neighbours, and to about 0.03 electron. In our tests an imbalance of under 0.2 electron followed the gradient poorly.", "At La1, La2 and Sn, a coarser mesh of k-points may change the gradient by up to a quarter, or by 0.04 × 10²¹ V/m² where it is small.", "The remaining notes are on the crystal's structure and ground state.", "Each spin is spread over several atoms or lies between them. The spin density's absolute value adds up to 1.14 μB per formula unit, and the moments within atomic spheres, without their signs, to 0.14. The state that counts as parallel spins has a net moment of 0.35 μB per formula unit, though part of that state's own spin density is opposed, so that its absolute value adds up to 0.65. DFT often gives a metal weak moments that the real one lacks, so this one's may not be real.", "A further run with spin–orbit coupling ended with markedly other moments than the ground state's, which may or may not be the coupling's doing."]}, "run_times": {"this_property": ["r²SCAN single point with electric field gradients, 3 runs (12 atoms, spin-polarised): from 3.5 min to 19 min (both of those: 240 k-points) on 16 vCPUs (Intel Xeon), summing to 30 min.", "r²SCAN single point with electric field gradients (12 atoms, 490 k-points, spin-polarised): 18 min on 32 vCPUs (Intel Xeon).", "r²SCAN single point, 2 runs (12 atoms, 240 k-points, spin-polarised): 5.5 to 13 min each on 16 vCPUs (Intel Xeon).", "Together these used 22 vCPU-hours."]}}